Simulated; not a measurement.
{"formula": "VSe2", "space_group": "P-3m1", "property": "dilute substitutional solute", "of": {"solute": "Sr"}, "method": {"name": "r²SCAN+rVV10 supercell, relaxed in a fixed cell and corrected for its strain", "program": "dft", "known_error": "In pure non-magnetic metals, plain r²SCAN missed 22 measured heats of solution by 0.13 eV on average and up to 0.5, 32 changes of volume by 0.6 Å³ and up to 3.8, with transition metals' the worst, and 18 bindings with a vacancy by 0.07 eV and up to 0.2, and all three heats at saturation were 0.3 to 0.7 eV too high; no compound was checked; no magnet was checked in this functional."}, "notes": ["One atom of Sr took the place of one of Se or V in a ferromagnetic supercell of 54 atoms that repeats every 10.2 Å, and the atoms were relaxed in the fixed cell. Each of two unlike sites was calculated.", "The remaining notes are on the crystal's structure and ground state.", "Without a U, r²SCAN+rVV10 can turn an insulating sulfide or selenide with moments into a metal, as r²SCAN did GaV₄S₈ in our tests, though most such metals had no gap in HSE06 either.", "r²SCAN+rVV10 can give a metal moments that are too large, or that the real one lacks, and can choose the wrong order."], "caution": "Some of these results are doubtful; see the notes after them.", "values": {"replaces": "Se", "heat_of_solution_from_its_element_eV": -3.11, "chemical_potential_of_the_replaced_atom_for_that_heat_from_its_element_eV": -0.01, "heat_of_solution_at_saturation_eV": 1.66, "change_of_volume_Å3_per_solute_atom": 23.6}, "structure": {"cell": {"a": 3.407, "c": 6.127}, "sites": [["V", "1a", 0, 0, 0], ["Se", "2d", "1/3", "2/3", 0.2498]], "relaxed_in": "r²SCAN+rVV10", "starting_structure": "a calculated one from the Materials Project"}, "ground_state": {"method": "r²SCAN+rVV10", "program": "dft", "energy_above_hull_meV_per_atom": 11, "magnetic_order": "ferromagnetic", "kind_of_order_is_decided_in_this_method": false}, "notes_on_the_results": {"notes": ["Its heat of solution on Se is −3.11 eV, counted from fcc Sr (space group Fm-3m, ferromagnetic in r²SCAN+rVV10, unlike the real metal; the moments lower that metal by about 8 meV per Sr atom), so dissolving it gives off heat. That is for the growth of the host that favours the solute most, with a chemical potential, counted from the element at 0 K, of −0.01 eV for Se, in equilibrium with solid V₅Se₈ from the Materials Project and solid V₂Se₉ from the Materials Project. The heat would be −1.77 eV on V, in the growth that favours each. At saturation the heat on Se is 1.66 eV, with chemical potentials, counted from the elements at 0 K, of −4.77 eV for Sr and −0.01 eV for Se, in equilibrium with solid V₅Se₈ from the Materials Project, solid V₂Se₉ from the Materials Project and solid SrSe from the Materials Project. The higher the heat at saturation, the less dissolves.", "With the Sr on Se, relaxing moves the nearest atoms: 3 V by 0.43 Å outwards. The Sr ends 0.94 Å off the site, and as nearest neighbours has 9 Se at 3.02 to 3.45 Å and 3 V at 3.58 Å. By the cell's stress and the host's bulk modulus, each atom of Sr would swell the crystal by 23.6 Å³, or 115% of a mean atom's volume. For the fixed cell's strain, 0.09 eV has been taken off its energy there. For a large misfit, larger cells changed the heats by up to 0.2 eV in our three tests, and may change them by more. The solute is set against the supercell relaxed without it, which lies 0.03 eV under the undistorted crystal. The Sr has next to no moment. It changes the crystal's net moment by +3.30 μB.", "On V the Sr would change the volume by +22.1 Å³, ends 0.85 Å off the site, and has 6 Se at 2.79 to 3.12 Å.", "No site between the atoms was calculated. Each cell was relaxed again after the Sr had been pushed 0.3 Å off its place, so that no symmetry could hold it. That lowered the cell's energy by 0.74 eV for the lone Sr on V, and the results above are for that form. A lower form may still have been missed. Zero-point motion and the entropy of vibrations are left out.", "The remaining notes are on the crystal's structure and ground state.", "Another structure of this formula, one built by analogy with a form of TaSe₂, in space group R3m, lies 5 meV per atom below the crystal.", "The magnetic order is undecided, since the lowest states are too close to rank with confidence."]}, "run_times": {"this_property": ["Choice of a supercell: 4 s on 16 vCPUs (AMD EPYC).", "r²SCAN+rVV10 single point (3 atoms, 2,592 k-points, spin-polarised): 51 s on 16 vCPUs (AMD EPYC).", "r²SCAN+rVV10 single point, 8 runs (spin-polarised): from 31 s (3 atoms, 2,592 k-points) to 10 min (54 atoms, 144 k-points) on 16 vCPUs, summing to 33 min.", "r²SCAN+rVV10 relaxation in a fixed cell, 7 runs (54 atoms, 18 k-points, spin-polarised): from 54 s (5 steps) to 6.8 min (12 steps) on 16 vCPUs (AMD EPYC), summing to 21 min.", "Together these used 15 vCPU-hours.", "Its runs, timed or not, include those on the perfect crystal, but not any shared ones behind its elements' energies and its competing phases."]}}